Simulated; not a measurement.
{"formula": "BiV3O9", "space_group": "C222_1", "property": "relaxed structure and formation energy", "method": {"name": "r²SCAN", "program": "dft", "known_error": "On oxides and halides in our tests, it missed measured formation enthalpies by 0.07 eV per atom and volumes by 1% on average. Its competing phases and elements may have used any of our builds. Put on one zero, their energies agreed within 0.13 meV per atom in nine of ten, but about one magnetic run in fifty ended in another state."}, "notes": ["The values with spin–orbit coupling rest on a further run, with no atom moved. All the others leave it out. In our tests on four compounds of Pb, formation energies lay 0.12 eV per atom below measured enthalpies on average without the coupling, and 0.03 below with it.", "The hull is built from a list of measured and predicted phases of these elements, in the same method. Most of those were relaxed by a learned potential and then loosely by DFT, which in a few left the potential's cell as it was.", "In our tests the cohesive energies of 22 transition metals missed by 0.4 eV per atom on average, and a compound carries its elements' errors in proportion.", "Without spin–orbit coupling, which lowers free atoms of Tl, Pb, Bi and Po, the cohesive energy is too high.", "A label such as V1 counts that element's sites, in the structure's order.", "The formation energy is relative to rhombohedral Bi, bcc V and O₂ molecules.", "Our list of phases has no other structure of this formula, so none was compared.", "With spin–orbit coupling a gap in r²SCAN is usually too narrow, so it needn't be nearer the real one than the gap without."], "caution": "Some of these results are doubtful; see the notes after them.", "structure": {"cell": {"a": 8.997, "b": 11.779, "c": 7.521}, "sites": [["Bi", "4a", 0.1235, 0, 0], ["V", "4a", 0.7429, 0, 0], ["V", "8c", 0.0279, 0.3239, 0.468], ["O", "4b", 0, 0.3719, 0.25], ["O", "8c", 0.0147, 0.186, 0.4767], ["O", "8c", 0.1265, 0.3884, 0.9262], ["O", "8c", 0.1513, 0.0259, 0.6783], ["O", "8c", 0.1939, 0.3729, 0.5366]], "relaxed_in": "r²SCAN", "before_relaxation": {"source": "a calculated one from the Alexandria database", "space_group": "C222_1", "cell": {"a": 9.145, "b": 12.017, "c": 7.686}, "sites": [["Bi", "4a", 0.1258, 0, 0], ["V", "4a", 0.7466, 0, 0], ["V", "8c", 0.0261, 0.3206, 0.4705], ["O", "4b", 0, 0.3606, 0.25], ["O", "8c", 0.011, 0.1829, 0.4897], ["O", "8c", 0.1288, 0.3884, 0.9311], ["O", "8c", 0.1484, 0.0219, 0.6806], ["O", "8c", 0.1918, 0.3731, 0.5357]]}}, "values": {"formation_energy_eV_per_atom": -2.266, "energy_above_hull_meV_per_atom": 45, "cohesive_energy_eV_per_atom": 5.49, "band_gap_eV": 2.87, "gap_is_direct": false, "least_direct_gap_eV": 2.95, "density_g_per_cm3": 4.22, "volume_Å3_per_atom": 15.33, "magnetic_order": "none", "formation_energy_with_spin_orbit_eV_per_atom": -2.222, "band_gap_with_spin_orbit_eV": 2.74, "least_direct_gap_with_spin_orbit_eV": 2.82, "dimensions_of_bonding": 3, "is_polar": false, "nearest_neighbours_Å": {"V–O": 1.63, "Bi–O": 2.24}, "neighbours": {"Bi": "8 O (6 at 2.24 to 2.53 and 2 at 2.83 Å)", "V1 and V2": "4 O at 1.63 to 1.77 Å [VO₄ tetrahedron, angles 100 to 117°]", "O1 and O3": "2 V at 1.75 to 1.77 Å (130 to 142° apart)", "O2": "1 V at 1.63 Å and 1 Bi at 2.53 Å (V–O–Bi 155°)", "O4": "1 V at 1.67 Å and 2 Bi at 2.45 and 2.83 Å", "O5": "1 V at 1.68 Å and 1 Bi at 2.24 Å (V–O–Bi 147°)"}, "shortest_distances_of_other_pairs_Å": {"V–V": 3.21, "Bi–V": 3.42}, "lowest_mixture_of_other_formulas": [{"formula": "V2O5", "space_group": "P4/n", "share_of_atoms": 0.538, "formation_energy_eV_per_atom": -2.478, "structure_is_from": "our own calculations"}, {"formula": "BiVO4", "space_group": "I4_1/a", "share_of_atoms": 0.462, "formation_energy_eV_per_atom": -2.116, "structure_is_from": "the Materials Project"}], "energy_above_that_mixture_meV_per_atom": 45}, "notes_on_the_results": {"notes": ["A learned potential took the relaxation's first steps, and DFT finished it. Its relaxation looked for no distortion of lower symmetry, except any that an order of spins or orbitals brings. A separate calculation of its harmonic phonons, in the same method, gave an imaginary mode. That may mean that the crystal would distort at 0 K. These values are for the structure as given.", "Through its 8 O, Bi shares edges with 2 Bi and 1 V, and corners with 6 V. Through its 4 O, V1 shares an edge with 1 Bi, and corners with 2 Bi and 2 V (V–O–V 130°). Through its 4 O, V2 shares corners with 2 Bi and 2 V (V–O–V 130 to 142°).", "The V₂O₅ in the mixture lies 12 meV per atom below a measured form, which is in space group Pmmn (COD 2020756).", "No moments survive from a start with parallel spins.", "The band gap is indirect, from a point near k = (0, 0, 0.4) to the zone-boundary point k = (0, 1, 0.5). The least direct gap lies at the zone-boundary point k = (0, 0, 0.5). Here k is in the reciprocal axes of the conventional cell.", "Without spin–orbit coupling, a wide gap in r²SCAN of an oxide of Bi is typically within about 10% of the measured edge of absorption."]}, "run_times": {"relaxation_and_ground_state": ["The learned potential PET-OMat, first guess at the structure, which DFT may not use (26 atoms): 11 s on 4 vCPUs (AMD EPYC).", "r²SCAN single point, 3 runs (26 atoms): from 9 s (16 k-points) to 94 s (5×5×5 k-mesh) on 4 vCPUs, summing to 2.1 min.", "r²SCAN relaxation (26 atoms, 3×3×3 k-mesh, 10 steps): 85 s on 4 vCPUs (Intel Xeon Platinum 8488C).", "r²SCAN single point with band energies, 3 runs (26 atoms, 3×3×3 k-mesh): from 29 s (bands at 18 k-points) to 70 s (bands at 58 k-points) on 4 vCPUs (Intel Xeon), summing to 2.4 min.", "r²SCAN+SOC single point with band energies (26 atoms, 16 k-points, bands at 13 k-points): 65 s on 4 vCPUs (Intel Xeon 6975P-C).", "r²SCAN+SOC single point with band energies (26 atoms, 16 k-points, with a search for the band edges over many further k-points): 34 s on 16 vCPUs (AMD EPYC).", "Together these used 38 vCPU-minutes."]}}